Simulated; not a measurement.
{"formula": "AgZn3F8", "space_group": "Cm", "property": "phonon spectrum", "method": {"name": "harmonic phonons by finite displacements in r²SCAN", "program": "Our DFT code for the forces and phonopy 4.13 for the interpolation, with our own scripts for the force constants and sums", "known_error": "In our tests of r²SCAN, 11 of 136 crystals with a measured structure had an imaginary mode, and in 7 crystals whose lowest mode was at 20i to 73i cm⁻¹, VASP's lay within 9 cm⁻¹ of it."}, "notes": ["The force constants are from frozen waves at 6 distinct wavevectors, on a superlattice that is at least 7 Å across.", "The LO–TO splitting is from Born charges and ε∞ found by perturbation theory in our DFT code with PBEsol+U, on the crystal as relaxed in PBEsol+U, with a U of 5 eV on Ag, so the longitudinal modes and the highest frequency are less sure than the rest.", "The optical frequencies at Γ are without the shift of the longitudinal modes.", "The zone's boundary is listed only where a wave doubles the cell.", "The dispersion's lines are in the reciprocal axes of the conventional cell, and run from Γ up to the wave that doubles the primitive cell. A point with * is interpolated, which is least sure for the lowest branches, and can make a real mode imaginary. At ζ = 0 the longitudinal modes have their shift for that direction. On a superlattice under 10 Å across, a low mode with * can be off by half or more, as one was in our test of HfVGe. A mode with * that lies below the lowest calculated one may be the interpolation's own error.", "A negative frequency is an imaginary one.", "Wavevectors q are in the reciprocal axes of the conventional cell.", "The remaining notes are on the crystal's structure and ground state.", "r²SCAN can choose the wrong magnetic order, or give one to a crystal that really has none."], "caution": "Some of these results are doubtful; see the notes after them.", "structure": {"cell": {"a": 12.468, "b": 3.994, "c": 6.457, "beta": 96.57}, "sites": [["Ag", "2a", 0, 0, 0], ["Zn", "2a", 0.1408, 0, 0.4745], ["Zn", "2a", 0.308, 0, 0.8685], ["Zn", "2a", 0.4462, 0, 0.4643], ["F", "2a", 0.1461, 0, 0.1707], ["F", "2a", 0.1538, 0, 0.783], ["F", "2a", 0.299, 0, 0.5367], ["F", "2a", 0.4052, 0, 0.1474], ["F", "2a", 0.4733, 0, 0.7868], ["F", "2a", 0.6087, 0, 0.4561], ["F", "2a", 0.8359, 0, 0.8728], ["F", "2a", 0.9716, 0, 0.4378]], "relaxed_in": "r²SCAN", "starting_structure": "a calculated one from the Alexandria database"}, "values": {"has_imaginary_modes": true, "most_imaginary_frequency_cm-1": -32, "most_imaginary_at": "q = (1/2, 1/2, 0)", "highest_frequency_cm-1": 552, "optical_frequencies_at_gamma_cm-1": [59, 69, 84, 92, 100, 105, 125, 129, 134, 136, 156, 163, 170, 180, 192, 204, 220, 230, 258, 288, 292, 300, 340, 347, 360, 372, 394, 417, 423, 424, 452, 468, 526], "highest_longitudinal_frequency_at_gamma_cm-1": 542, "frequencies_at_zone_boundary_cm-1": {"q = (1/2, 1/2, 0)": [-32, 21, 60, 70, 72, 94, 108, 115, 132, 139, 147, 160, 165, 187, 195, 203, 209, 220, 225, 231, 242, 253, 274, 292, 300, 317, 322, 334, 365, 376, 400, 435, 454, 465, 486, 536], "q = (1, 0, 0)": [-18, 32, 46, 70, 75, 92, 106, 115, 120, 125, 132, 133, 144, 148, 152, 167, 173, 188, 209, 220, 226, 235, 293, 299, 311, 341, 356, 371, 386, 403, 420, 422, 436, 452, 485, 552], "q = (0, 0, 1/2)": [29, 42, 49, 63, 82, 88, 96, 97, 108, 126, 127, 145, 149, 153, 159, 162, 180, 198, 201, 221, 247, 262, 265, 298, 327, 333, 346, 363, 372, 415, 422, 423, 440, 452, 489, 525], "q = (1, 0, 1/2)": [31, 54, 57, 75, 84, 85, 92, 116, 123, 129, 134, 141, 148, 161, 164, 164, 182, 182, 203, 212, 220, 234, 273, 281, 314, 336, 350, 371, 383, 413, 423, 427, 445, 452, 484, 541], "q = (1/2, 1/2, 1/2)": [58, 60, 65, 73, 92, 95, 106, 120, 125, 139, 145, 146, 160, 189, 194, 204, 214, 220, 224, 231, 238, 251, 261, 282, 284, 288, 307, 349, 359, 404, 411, 433, 460, 473, 484, 532]}, "dispersion_cm-1": {"(ζ, 0, 0)": {"ζ = 0": [0, 0, 0, 60, 69, 84, 92, 101, 105, 125, 129, 134, 136, 156, 163, 171, 181, 192, 204, 220, 241, 262, 291, 297, 309, 341, 355, 372, 386, 397, 418, 423, 438, 452, 481, 543], "ζ = 1/2*": [7, 22, 39, 71, 73, 90, 92, 108, 108, 127, 129, 134, 134, 151, 159, 165, 185, 192, 205, 220, 227, 255, 292, 296, 311, 341, 356, 371, 386, 400, 418, 422, 437, 452, 483, 547], "ζ = 1": [-18, 32, 46, 70, 75, 92, 106, 115, 120, 125, 132, 133, 144, 148, 152, 167, 173, 188, 209, 220, 226, 235, 293, 299, 311, 341, 356, 371, 386, 403, 420, 422, 436, 452, 485, 552]}, "(0, ζ, 0)": {"ζ = 0": [0, 0, 0, 59, 69, 84, 95, 100, 105, 125, 130, 134, 136, 156, 170, 174, 180, 192, 204, 230, 258, 274, 288, 292, 300, 340, 347, 360, 394, 401, 417, 424, 451, 462, 468, 526], "ζ = 1/2*": [-32, 27, 60, 64, 80, 91, 104, 118, 131, 141, 146, 159, 164, 187, 195, 205, 208, 218, 225, 235, 239, 256, 275, 282, 301, 320, 327, 334, 364, 376, 399, 435, 454, 465, 486, 536], "ζ = 1": [-18, 32, 46, 70, 75, 92, 106, 115, 120, 125, 132, 133, 144, 148, 152, 167, 173, 188, 209, 220, 226, 235, 293, 299, 311, 341, 356, 371, 386, 403, 420, 422, 436, 452, 485, 552]}, "(0, 0, ζ)": {"ζ = 0": [0, 0, 0, 59, 69, 86, 92, 103, 105, 128, 129, 134, 136, 156, 163, 170, 190, 196, 208, 220, 249, 258, 288, 297, 315, 344, 354, 362, 372, 408, 419, 423, 434, 452, 472, 527], "ζ = 1/4*": [17, 26, 49, 61, 76, 87, 90, 101, 106, 122, 126, 142, 145, 157, 158, 162, 186, 199, 204, 221, 254, 262, 268, 298, 327, 341, 344, 362, 372, 411, 422, 423, 437, 452, 481, 526], "ζ = 1/2": [29, 42, 49, 63, 82, 88, 96, 97, 108, 126, 127, 145, 149, 153, 159, 162, 180, 198, 201, 221, 247, 262, 265, 298, 327, 333, 346, 363, 372, 415, 422, 423, 440, 452, 489, 525]}}, "density_of_states": {"bin_width_cm-1": 40, "percent_of_modes": [2, 10, 11, 12, 12, 10, 6, 8, 6, 4, 7, 6, 2, 3], "percent_imaginary": 0.4}, "mean_frequency_cm-1": null, "zero_point_energy_meV_per_atom": null, "vibrational_entropy_J_per_K_mol_atoms": null, "isochoric_heat_capacity_J_per_K_mol_atoms": null}, "ground_state": {"method": "r²SCAN", "program": "our DFT code", "energy_above_hull_meV_per_atom": 94, "magnetic_order": "ferromagnetic", "kind_of_order_is_decided_in_this_method": false}, "notes_on_the_results": {"notes": ["There are imaginary modes at 2 of the 6 wavevectors that were calculated. The lowest calculated mode is 32i cm⁻¹ at q = (1/2, 1/2, 0). It has 79% of its kinetic energy on F and 17% on Ag. F moves furthest. So the crystal would distort at 0 K, unless zero-point motion prevents it. Heat can make such a structure stable, which harmonic phonons can't show.", "The sums over the modes don't count as values, since they need every mode to be real. With every imaginary mode, which is 0.4% of all, taken as a real one of the same size, the sums over the zone give a mean frequency of 238 cm⁻¹, a zero-point energy of 44.2 meV per atom, and at 298 K an entropy of 28.5 and a heat capacity of 21.8 J/(K·mol of atoms). The lowest gap in the spectrum runs from 489 to 525 cm⁻¹.", "The forces are those of its calculated ferromagnetic order at 0 K.", "The remaining notes are on the crystal's structure and ground state.", "The magnetic order is undecided, since the lowest states are too close to rank with confidence.", "The gap depends on the order: in r²SCAN and on the same k-points, another state, with opposed spins and no net moment, has a gap that is 0.05 eV wider.", "Without a U, the gap in r²SCAN of a compound with moments on an open d shell can be several times too narrow."]}, "run_times": {"this_property": ["Our DFT code, r²SCAN single point, 193 runs (spin-polarised): from 19 s (12 atoms, 384 k-points) to 2.1 min (24 atoms, 192 k-points) on 16 vCPUs, summing to 3.6 h.", "Our DFT code, PBEsol+U single point, 4 runs (12 atoms, spin-polarised): from 9 s (36 k-points, light settings) to 19 s (72 k-points) on 4 vCPUs (Intel Xeon), summing to 57 s.", "Our DFT code, PBEsol+U single point, 2 runs (12 atoms, spin-polarised): 16 s (288 k-points) and 17 s (270 k-points) on 16 vCPUs (Intel Xeon).", "Our DFT code, PBEsol+U search for the lowest filling of the orbitals, 2 runs (12 atoms, 16 k-points, spin-polarised, light settings): 8 to 13 s each on 4 vCPUs (Intel Xeon).", "Our DFT code, PBEsol+U relaxation (12 atoms, 128 k-points, spin-polarised, 6 steps): 19 s on 16 vCPUs (Intel Xeon).", "Our DFT code, PBEsol+U single point with band energies, 3 runs (12 atoms, 270 k-points, spin-polarised): from 18 s (bands at 46 k-points) to 26 s (bands at 227 k-points) on 16 vCPUs (Intel Xeon), summing to 69 s.", "Our DFT code, PBEsol+U DFPT permittivity and Born charges with their ground state (12 atoms, 270 k-points, further k-points of its own for the field's response, spin-polarised): 61 s on 16 vCPUs (AMD EPYC).", "phonopy, phonon spectrum and thermal properties from given force constants (12 atoms): 16 s on 4 vCPUs (Intel Xeon).", "phonopy, phonon density of states from given force constants (12 atoms): 9 s on 4 vCPUs (Intel Xeon).", "phonopy, phonon dispersion from given force constants (12 atoms): 2 s on 4 vCPUs (Intel Xeon).", "Together these used 59 vCPU-hours."]}}